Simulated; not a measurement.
{"formula": "Pd3Bi2Se2", "space_group": "C2/m", "property": "Bader charges", "method": {"name": "r²SCAN, with Bader's analysis of the density", "program": "our DFT code", "known_error": "In our tests on over 100 crystals, our DFT code's and VASP's mean charges of an element differed by 0.01 e in the median, and by about 0.3 e at most, in perchlorates, where our DFT code's match a calculation with all the electrons."}, "notes": ["A Bader charge is not an oxidation state: in a salt it's usually smaller, and in an alloy it also counts how the atoms share the space.", "Our own script averages the atoms' charges, and gives any maximum of the density on a bond between two like atoms of a non-metal or metalloid to those atoms.", "Electrons between the atoms, as in an electride, count as an atom's unless the density has a maximum there.", "The values leave out spin–orbit coupling."], "structure": {"cell": {"a": 11.885, "b": 8.524, "c": 8.476, "beta": 133.36}, "sites": [["Pd", "4e", 0.25, 0.25, 0], ["Pd", "4g", 0, 0.2143, 0], ["Pd", "4i", 0.4702, 0, 0.6887], ["Bi", "4i", 0.2502, 0, 0.2366], ["Bi", "4i", 0.2975, 0, 0.8149], ["Se", "8j", 0.0294, 0.211, 0.3176]], "relaxed_in": "r²SCAN", "starting_structure": "a calculated one from the Materials Project"}, "values": {"mean_charges_e": {"Pd": -0.17, "Bi": 0.63, "Se": -0.37}, "mean_basin_volumes_Å3": {"Pd": 18.3, "Bi": 25.4, "Se": 25.1}}, "ground_state": {"method": "r²SCAN", "program": "our DFT code", "energy_above_hull_meV_per_atom": 0, "magnetic_order": "none"}, "run_times": {"this_property": ["Our DFT code, r²SCAN single point with Bader charges (14 atoms, 288 k-points): 39 s on 16 vCPUs (Intel Xeon)."]}}